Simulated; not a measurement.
{"material": "amorphous SiO₂/largely crystalline HfO₂ with an oxide layer of 50% Dy and 50% Nd", "family": "dipole layers between amorphous silica and largely crystalline hafnia", "design": {"dopant": "Dy", "codopant": "Nd", "share": 50}, "added_cations_1e14_per_cm2": {"Dy": 3.63, "Nd": 3.63}, "method": "Learned potentials made this structure. NEP89 quenched the two films, and PET-MAD relaxed them, and then, with every mass set to 25 u, melted the middle of the stack at 5000 K, held it at 3200 K for 4.5 ps, cooled it to 1400 K in 9 ps and then to 100 K, and relaxed it. r²SCAN in our DFT code at 500 eV (PAW, Γ point, dipole correction) then relaxed it for up to 12 steps, towards 0.12 eV/Å. Atoms tagged 0 stayed where the potentials put them, and those tagged 2 moved as one body. The undoped stacks' and crystalline oxides' values were calculated beforehand in our DFT code, with the same PAW files. A threshold shift is the vacuum step of a blank, which is the same stack with a layer of HfO₂, less this stack's. The learned potential is poor for open 4f shells, so it melted Y in place of Dy, and only the DFT relaxation tells the two apart. There Dy is trivalent, with its 4f electrons held in the core, so their levels are left out of the gap. The learned potential is poor for open 4f shells, so it melted La in place of Nd, and only the DFT relaxation tells the two apart. There Nd is trivalent, with its 4f electrons held in the core, so their levels are left out of the gap.", "check_against_measurements": "This method missed its check: for six elements, differences between mean shifts were 0.32 V off, where 0.25 was allowed and predicting no change gives 0.44. That supports a large change's direction, and not its size. The other quantities are unchecked. Measured with Dy alone, in other stacks: about −0.25 V from a 1 nm cap, of which an unknown share reached the interface (Van Elshocht et al., Journal of Vacuum Science and Technology B 27, 209, 2009). No measured shift was compared for Nd.", "limits": "There is no silicon channel, gate metal or fixed charge, and the layer was put at the interface by hand. The potentials have no explicit long-range electrostatics. PET-MAD's energies favour large dipoles more than r²SCAN's do, so it probably exaggerates differences between layers. The slab's free faces can set its gap. The melt's height is fixed by an assumed volume for each oxide, which the added thickness mostly repeats.", "note": "This is one small glass. Its step scatters from glass to glass by 0.6 to 1.2 V, depending on the layer, so only the mean of many is a prediction. A state's shares are as our DFT code divides it among the atoms, and another division would give other shares.", "caution": "Some of these results are doubtful; see the notes after them.", "zero_of_the_shifts": "The blank only adds HfO₂ to HfO₂, which should shift nothing, yet its vacuum step lies 0.26 ± 0.05 V from that of the stack with no layer, for an unknown cause. So the zero of these shifts is unsure by about that much, and those from the blank were mostly more negative than the measured ones.", "threshold_shift_of_all_cells_V": {"mean": -0.592, "standard_error": 0.069, "cells": 128, "mean_from_the_stack_with_no_layer": -0.327}, "r2SCAN": {"vacuum_step_hafnia_less_silica_eV": -1.776, "slab_gap_eV": 3.628, "highest_filled_state_shares": {"O": 0.94, "Si": 0.02, "Hf": 0.0, "Dy": 0.03, "Nd": 0.02}, "lowest_empty_state_shares": {"O": 0.4, "Si": 0.0, "Hf": 0.6, "Dy": 0.0, "Nd": 0.0}, "threshold_shift_V": 0.81, "largest_force_left_eV_per_angstrom": 0.526, "dopants": {"Dy": {"effective_coordination_number": 5.22, "oxygen_bond_angstrom": 2.247, "share_of_its_oxygens_on_Si": 0.5, "share_of_its_oxygens_on_Hf": 0.5}, "Nd": {"effective_coordination_number": 5.27, "oxygen_bond_angstrom": 2.393, "share_of_its_oxygens_on_Si": 0.65, "share_of_its_oxygens_on_Hf": 0.41}}, "Si_O_Si_bridges": 40, "oxygens_on_one_Si": 16, "O_O_bonds": 0}, "HSE06_on_that_structure": {"vacuum_step_hafnia_less_silica_eV": -1.936, "slab_gap_eV": 4.613}, "structure_from_the_learned_potentials": {"cell_angstrom": [10.5, 10.5, 29.0], "elements": "O Si Si Si O O O Si O O O O O O O Si O O Si Si O O Si O O Si O O Si O Si O Si O Si O O O Si O O O O O Si Si O O O Si O O O O Si O O Si O O O O O Si O Si O Si Si Si O O O O Hf O O O Hf Hf O Hf O Hf Hf O O Hf O O O O Hf O O O O Hf Hf O O O Hf O O Hf O O O O Hf O Hf Hf O O Hf Hf Hf O O O O O O O O O Hf O O Hf Hf Hf Hf O O O O Hf O O O O O O Dy O O O Nd Dy O Nd Nd Dy O Dy O O O O Nd O", "tags": "00010101100101010011101101110001011110000001000010010101011110101100010112121211111222221212111212222222112122211212121121221211112122121122211111111111111111111111", "positions_angstrom": [[7.743, 0.365, 5.352], [9.655, 6.299, 7.971], [7.18, 1.645, 6.227], [10.47, 6.734, 10.648], [1.966, 5.513, 5.554], [2.557, 4.018, 9.421], [10.245, 7.582, 7.186], [1.818, 9.11, 10.059], [0.749, 10.284, 10.445], [6.762, 8.245, 5.158], [7.498, 1.3, 7.805], [9.834, 3.751, 13.609], [8.402, 5.485, 7.32], [4.63, 7.243, 11.995], [0.429, 5.288, 7.893], [9.353, 8.589, 12.953], [3.124, 0.401, 6.579], [3.268, 7.054, 7.317], [1.821, 7.185, 15.426], [1.47, 3.94, 10.64], [6.085, 2.487, 12.202], [9.973, 4.476, 5.601], [5.596, 6.59, 10.813], [6.121, 5.287, 11.557], [5.882, 6.712, 7.145], [9.374, 2.922, 14.937], [6.705, 7.723, 10.479], [7.352, 10.204, 9.895], [1.796, 0.036, 7.449], [5.55, 1.588, 6.028], [4.544, 6.226, 7.903], [1.18, 7.632, 10.093], [3.195, 3.532, 7.995], [9.311, 6.656, 9.498], [6.868, 1.826, 15.645], [8.982, 7.87, 14.34], [0.468, 2.63, 10.458], [1.057, 1.199, 8.343], [6.973, 10.341, 8.354], [4.412, 6.795, 5.018], [4.245, 4.676, 7.521], [9.366, 8.758, 5.167], [4.045, 2.17, 8.104], [2.328, 3.876, 11.997], [7.913, 9.271, 5.747], [8.308, 4.665, 5.923], [7.144, 5.593, 5.12], [2.264, 9.379, 8.494], [7.98, 2.106, 14.461], [2.872, 6.86, 5.739], [5.365, 10.351, 7.996], [4.703, 6.376, 9.489], [7.734, 9.245, 7.396], [2.979, 9.106, 11.191], [6.051, 6.814, 5.533], [2.77, 1.412, 10.543], [7.751, 3.126, 5.897], [6.913, 9.215, 11.098], [10.382, 9.78, 13.112], [1.743, 8.769, 15.164], [9.864, 7.332, 11.994], [1.903, 3.441, 6.983], [8.957, 4.036, 16.075], [0.908, 4.65, 6.46], [0.468, 5.208, 10.858], [4.223, 8.837, 12.174], [0.64, 10.018, 6.478], [0.274, 8.526, 5.986], [4.538, 0.976, 7.146], [1.281, 1.272, 9.98], [1.712, 7.989, 5.349], [7.99, 9.184, 12.262], [7.14, 7.186, 16.253], [2.097, 5.755, 22.16], [9.9, 2.284, 19.908], [10.07, 2.26, 21.954], [3.061, 9.538, 18.842], [2.098, 9.256, 22.163], [4.729, 2.456, 19.878], [4.71, 9.075, 19.869], [3.621, 4.289, 19.381], [9.864, 5.714, 19.675], [2.705, 7.281, 16.865], [3.563, 9.254, 23.561], [6.228, 0.511, 22.459], [7.343, 2.263, 22.161], [4.815, 5.761, 21.976], [6.228, 7.509, 22.459], [0.576, 9.221, 18.248], [4.858, 0.508, 23.933], [2.47, 3.737, 16.551], [7.674, 4.011, 23.977], [9.734, 9.231, 19.797], [6.056, 7.552, 20.258], [0.736, 3.932, 20.311], [7.34, 9.261, 22.164], [2.63, 0.552, 16.506], [3.563, 2.254, 23.561], [8.82, 2.26, 23.541], [10.112, 7.51, 23.908], [7.672, 0.512, 23.976], [10.069, 5.759, 21.954], [3.562, 5.755, 23.558], [4.815, 9.26, 21.977], [0.684, 7.581, 20.311], [4.93, 5.732, 19.872], [2.415, 7.504, 23.977], [0.667, 0.473, 20.262], [2.415, 4.005, 23.976], [4.859, 7.506, 23.934], [0.984, 0.505, 22.442], [5.762, 9.243, 18.133], [1.924, 7.655, 18.667], [0.983, 4.004, 22.439], [3.002, 1.907, 19.017], [2.415, 0.504, 23.982], [7.349, 7.437, 18.236], [8.82, 5.758, 23.541], [1.906, 3.826, 18.41], [6.059, 5.759, 18.267], [10.114, 4.006, 23.909], [8.323, 9.266, 18.274], [10.111, 0.509, 23.909], [4.859, 4.008, 23.935], [7.51, 5.354, 14.084], [4.816, 2.261, 21.978], [8.562, 0.721, 19.824], [8.774, 3.905, 19.489], [1.723, 0.509, 18.293], [3.548, 7.26, 19.781], [2.098, 2.253, 22.163], [8.716, 6.244, 15.403], [0.983, 7.506, 22.439], [8.819, 9.259, 23.541], [7.075, 0.399, 18.487], [7.342, 5.76, 22.162], [1.045, 5.732, 18.48], [8.725, 7.408, 19.93], [7.673, 7.509, 23.976], [6.228, 4.01, 22.46], [10.068, 9.259, 21.954], [5.658, 0.44, 20.239], [5.966, 4.026, 20.413], [8.791, 6.015, 17.839], [2.891, 1.494, 13.901], [4.066, 3.866, 14.039], [1.184, 0.253, 14.446], [2.845, 6.362, 14.46], [0.089, 1.946, 15.289], [4.098, 9.075, 13.738], [4.146, 9.308, 15.943], [7.387, 4.009, 17.701], [5.464, 9.739, 11.619], [7.767, 3.687, 12.236], [5.229, 5.711, 13.989], [3.944, 2.296, 12.16], [6.11, 3.25, 15.954], [3.96, 2.369, 15.648], [6.003, 2.227, 18.444], [0.45, 6.291, 15.461], [0.523, 2.24, 18.233], [5.651, 0.751, 15.534], [1.62, 4.317, 14.215], [7.822, 1.421, 16.927]]}, "structure_after_r2SCAN": {"cell_angstrom": [10.5, 10.5, 29.0], "elements": "O Si Si Si O O O Si O O O O O O O Si O O Si Si O O Si O O Si O O Si O Si O Si O Si O O O Si O O O O O Si Si O O O Si O O O O Si O O Si O O O O O Si O Si O Si Si Si O O O O Hf O O O Hf Hf O Hf O Hf Hf O O Hf O O O O Hf O O O O Hf Hf O O O Hf O O Hf O O O O Hf O Hf Hf O O Hf Hf Hf O O O O O O O O O Hf O O Hf Hf Hf Hf O O O O Hf O O O O O O Dy O O O Nd Dy O Nd Nd Dy O Dy O O O O Nd O", "tags": "00010101100101010011101101110001011110000001000010010101011110101100010112121211111222221212111212222222112122211212121121221211112122121122211111111111111111111111", "positions_angstrom": [[7.743, 0.365, 5.352], [9.655, 6.299, 7.971], [7.18, 1.645, 6.227], [10.497, 6.633, 10.668], [1.966, 5.513, 5.554], [2.59, 3.998, 9.439], [10.245, 7.582, 7.186], [1.832, 9.058, 10.056], [0.785, 10.246, 10.47], [6.762, 8.245, 5.158], [7.498, 1.3, 7.805], [9.616, 3.214, 13.351], [8.402, 5.485, 7.32], [4.791, 7.12, 11.971], [0.429, 5.288, 7.893], [9.227, 8.342, 12.977], [3.124, 0.401, 6.579], [3.268, 7.054, 7.317], [1.694, 6.636, 15.224], [1.568, 3.854, 10.698], [5.843, 2.988, 12.333], [9.973, 4.476, 5.601], [5.682, 6.618, 10.664], [6.382, 5.299, 11.163], [5.882, 6.712, 7.145], [9.242, 2.409, 14.718], [6.652, 7.838, 10.241], [7.326, 10.276, 9.922], [1.796, 0.036, 7.449], [5.55, 1.588, 6.028], [4.544, 6.226, 7.903], [1.131, 7.609, 10.09], [3.195, 3.532, 7.995], [9.332, 6.534, 9.526], [6.912, 1.14, 15.707], [8.82, 7.561, 14.329], [0.525, 2.584, 10.479], [1.057, 1.199, 8.343], [6.973, 10.341, 8.354], [4.412, 6.795, 5.018], [4.245, 4.676, 7.521], [9.366, 8.758, 5.167], [4.045, 2.17, 8.104], [2.438, 3.645, 12.052], [7.913, 9.271, 5.747], [8.308, 4.665, 5.923], [7.144, 5.593, 5.12], [2.264, 9.379, 8.494], [8.029, 1.284, 14.529], [2.872, 6.86, 5.739], [5.365, 10.351, 7.996], [4.611, 6.427, 9.477], [7.734, 9.245, 7.396], [3.015, 8.95, 11.167], [6.051, 6.814, 5.533], [2.812, 1.333, 10.501], [7.751, 3.126, 5.897], [6.872, 9.215, 11.069], [10.261, 9.524, 13.124], [1.635, 8.215, 14.949], [9.788, 7.13, 12.004], [1.903, 3.441, 6.983], [8.753, 3.571, 15.787], [0.908, 4.65, 6.46], [0.602, 5.149, 10.934], [4.238, 8.676, 12.18], [0.64, 10.018, 6.478], [0.274, 8.526, 5.986], [4.538, 0.976, 7.146], [1.311, 1.225, 9.973], [1.712, 7.989, 5.349], [7.894, 8.992, 12.261], [6.918, 6.536, 16.122], [1.659, 5.023, 22.025], [9.452, 1.566, 19.735], [9.632, 1.528, 21.818], [2.627, 8.849, 18.896], [1.66, 8.524, 22.028], [4.316, 1.734, 19.725], [4.338, 8.335, 19.742], [3.268, 3.576, 19.264], [9.53, 5.048, 19.552], [2.42, 6.744, 16.749], [3.125, 8.522, 23.425], [5.79, -0.22, 22.323], [6.905, 1.531, 22.026], [4.377, 5.029, 21.841], [5.79, 6.778, 22.323], [0.186, 8.53, 18.113], [4.42, -0.224, 23.798], [2.252, 3.046, 16.544], [7.235, 3.28, 23.842], [9.306, 8.591, 19.636], [5.681, 6.815, 20.158], [0.324, 3.217, 20.191], [6.902, 8.529, 22.028], [2.459, -0.116, 16.524], [3.125, 1.522, 23.425], [8.382, 1.528, 23.406], [9.674, 6.778, 23.772], [7.234, -0.219, 23.841], [9.63, 5.027, 21.818], [3.124, 5.023, 23.423], [4.377, 8.528, 21.842], [0.3, 6.854, 20.18], [4.61, 4.992, 19.718], [1.977, 6.772, 23.841], [0.227, -0.242, 20.136], [1.977, 3.273, 23.841], [4.42, 6.774, 23.798], [0.545, -0.227, 22.306], [5.344, 8.466, 17.991], [1.555, 6.957, 18.543], [0.545, 3.273, 22.303], [2.502, 1.222, 19.09], [1.977, -0.228, 23.846], [7.006, 6.764, 18.1], [8.382, 5.027, 23.405], [1.54, 3.097, 18.346], [5.77, 5.056, 18.13], [9.675, 3.274, 23.774], [7.903, 8.623, 18.095], [9.672, -0.222, 23.774], [4.42, 3.276, 23.799], [7.432, 5.055, 13.766], [4.378, 1.53, 21.842], [8.121, 0.009, 19.678], [8.407, 3.244, 19.35], [1.36, -0.195, 18.222], [3.219, 6.509, 19.563], [1.66, 1.522, 22.027], [8.55, 5.807, 15.202], [0.544, 6.774, 22.303], [8.381, 8.527, 23.406], [6.613, -0.258, 18.252], [6.904, 5.028, 22.026], [0.724, 5.026, 18.361], [8.342, 6.753, 19.788], [7.235, 6.777, 23.84], [5.79, 3.278, 22.324], [9.63, 8.528, 21.818], [5.327, -0.273, 20.072], [5.601, 3.262, 20.262], [8.521, 5.368, 17.73], [2.892, 0.976, 13.961], [3.855, 3.293, 14.253], [1.164, -0.188, 14.452], [2.797, 5.842, 14.341], [0.126, 1.678, 15.098], [4.031, 8.853, 13.728], [3.919, 8.633, 15.908], [7.224, 3.446, 17.469], [5.431, 9.709, 11.67], [7.872, 3.716, 11.924], [5.092, 4.971, 13.472], [3.896, 1.917, 12.296], [6.07, 2.539, 15.728], [3.913, 1.786, 15.812], [5.278, 1.433, 18.074], [0.322, 5.735, 15.218], [0.136, 1.513, 18.101], [5.824, -0.081, 15.908], [1.544, 3.733, 14.286], [7.752, 1.128, 17.16]]}, "notes_on_the_results": {"known_limit": "Where our DFT code holds a lanthanide's 4f shell in the core, it uses pslibrary's PAW files with an added f projector. That projector was set by agreement with VASP, so a repeat in VASP isn't wholly independent. "}, "run_times": ["melt and quench of 2 cells with the learned potential PET-MAD, 64 runs (164 atoms): 3,372 to 6,911 s each on 4 vCPUs (AMD EPYC).", "r²SCAN relaxation in our DFT code, 128 runs (164 atoms): 130 to 1,704 s each on 16 vCPUs (AMD EPYC, Intel Xeon).", "HSE06 single point in our DFT code, 4 runs (164 atoms): 450 to 790 s each on 16 vCPUs (AMD EPYC)."]}